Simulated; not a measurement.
{"film": "amorphous In–Ga–Zn oxide (In:Ga:Zn = 5:1:3)", "defect": "one H in an oxygen vacancy", "method": "Plane-wave PAW DFT in VASP 6.6.1, with the potentials In_d, Ga_d_GW, Zn, O and H, at 450 eV, in a periodic amorphous cell of about 72 metal atoms, made self-consistent at the one k-point (¼, ¼, ¼). Each run begins with a rough one in PBEsol, which in a charged cell gives a BRMIX warning, as it starts from neutral atoms. Every run is a single point at a structure that r²SCAN relaxed in our DFT code, in a cell that a learned potential had quenched. A defect's structure is a minimum from a search about one site. It needn't be the lowest there, nor its charge the stable one. The cell has one defect for about 100 O, and a uniform background cancels any charge. Its O are matched to the perfect film's by the least movement, which also names any vacant site, and a distance from the defect is from the nearest of that site and its H. r²SCAN and LAK are meta-GGAs, and HSE06 is a screened hybrid. A quadrupole coupling, as NMR sees it, is C_Q = eQV_zz/h, where V_zz is the largest principal value in size of the electric field gradient at the nucleus, with the atoms at rest and no spin. η is that tensor's asymmetry, from 0 to 1, and near 1 the sign of C_Q means little. Q is 2.85783 for ²H, −25.58 for ¹⁷O, 772 for ¹¹⁵In, 107 for ⁷¹Ga and 122 for ⁶⁷Zn, in mb (Pyykkö, Mol. Phys. 116, 1328, 2018), the last good to 8%. The cores are frozen, so their polarisation is left out. The atoms described are any H, any hydroxyl's O, the nearest metal to any H on metal and, where electrons are trapped, the nearby metal or pair of metals whose spheres gain most s electrons in r²SCAN. Beside an H, those must also match the metals that hold the electrons in our DFT code. If that leaves no O or no metal, the most changed one is added, which is that within 4 Å whose 1s level the defect moves most, up or down. In, Ga and Zn count as bonded to O within 2.65, 2.35 and 2.5 Å, and to H within 2.45, 2.2 and 2.25, and H to O within 1.3.", "film's_making": "The film is modelled by 6 cubic, periodic and stoichiometric cells of 168 atoms, with no surface and no hydrogen of their own. A learned potential cooled each from a melt, at 10 K/ps from 1,900 to 700 K, at no pressure. 2 more of this film's cells were dropped for beginning to crystallise. r²SCAN relaxed the cells to zero pressure, though a cube keeps a shear stress of about 1 GPa, and aged them: it put a vacancy (neutral, and +2) or a proton at each O, or a hydride beside each metal atom, relaxed, undid that and relaxed again, and kept any form that was over 0.04 eV lower with no O–O or metal–metal bond. A wider search can still find lower ones. A sputtered or ALD film isn't made so, and its structure may differ.", "known_errors": "Against PySCF's r²SCAN with all electrons in 11 small molecules, the gradients at In, Ga and Zn were on average 10 to 12% too small with the usual potentials, and 2 to 4% with semicore ones, which free the next s and p shells. With either they were about 4% too small at O, and 3% too large at H. In four cells of amorphous InGaZnO₄, semicore potentials raised In's by 10%, Ga's by 9% and Zn's by 4%. No value here is corrected for that. In five defects' cells with the usual potentials, a cutoff of 600 eV or four k-points moved an element's in r²SCAN by under 1% on average. No larger cell was tried, and no second code has repeated a film.", "lab_check": "Against seven measured couplings of Zn, Ga and O in crystalline oxides and hydroxides, r²SCAN's median miss was 20%, which misses our bar of 15%, LAK's 20% and HSE06's 18%. r²SCAN's were 20 to 26% too small at three Ga, 43% at the one Zn, and up to 17% too large at three O. With semicore potentials, which we tried afterwards, its median miss was 18%. We found none at In or H, or in a film.", "series": "Quadrupole couplings: single H atoms in oxygen vacancies in amorphous In–Ga–Zn oxide (In:Ga:Zn = 5:1:3)", "cell": {"name": "cell 1, site 118", "atoms_with_no_defect": "In40 Ga8 Zn24 O96", "side_Å": 12.89, "film's_density_g/cm³": 6.31}, "charge": "+1", "hydrogen_is": "H on metal", "metals_about_the_vacant_site_in_the_perfect_film": "In3Zn", "atoms_within_4_Å_of_the_defect_or_described_below,_by_their_numbers_in_this_cell,_xyz_in_Å": "the vacant site: 0.30 -0.13 0.00; H 167: 0.00 0.00 0.00; Zn 59: -1.12 -0.55 -1.01; In 17: -0.34 1.59 1.24; In 21: 1.26 -1.28 1.76; In 35: 2.26 -0.40 -1.52; O 98: 2.77 -0.37 0.50; O 102: 0.41 0.06 -2.62; O 144: 1.37 0.82 2.40; O 109: -0.56 -2.20 1.67; O 160: -1.45 0.37 2.37; O 138: 1.58 -2.37 -1.46; O 74: 0.95 2.87 0.05; O 136: -2.52 0.21 -1.98; O 100: -1.89 -2.42 -0.96; O 124: -2.06 2.51 0.09; In 23: -2.49 -1.35 1.99; Zn 49: -0.73 3.51 -0.93; O 80: 2.46 1.78 -2.37; Ga 40: 0.83 1.82 -3.21; In 14: -0.23 -3.50 -1.80; In 30: 3.41 1.41 1.91; O 83: -3.92 -0.14 0.76", "nuclei": [{"nucleus": "²H of atom 167", "is": "an H on metal", "neighbours_(and_how_many_O_each_metal_has)": "Zn at 1.60 Å (3 O), In at 2.05 Å (5 O); nearest O at 2.66 and 2.81 Å", "C_Q_MHz": {"r²SCAN": 0.059, "LAK": 0.061, "HSE06": 0.06}, "η": {"r²SCAN": 0.35, "LAK": 0.36, "HSE06": 0.36}}, {"nucleus": "¹⁷O of atom 144", "is": "the most changed O within 4 Å", "neighbours_(and_how_many_O_each_metal_has)": "Zn at 1.99 Å (4 O), In at 2.18 Å (6 O), In at 2.20 Å (5 O), In at 2.20 Å (5 O)", "from_the_defect_Å": 2.79, "in_the_perfect_film": "Zn at 1.96 Å (4 O), In at 2.18 Å (6 O), In at 2.19 Å (6 O), In at 2.20 Å (6 O)", "moved_from_there_Å": 0.08, "in_the_perfect_film_in_r²SCAN": {"C_Q_MHz": 1.28, "η": 0.6}, "C_Q_MHz": {"r²SCAN": -1.49, "LAK": -1.37, "HSE06": -1.59}, "η": {"r²SCAN": 0.94, "LAK": 0.93, "HSE06": 0.91}}, {"nucleus": "⁶⁷Zn of atom 59", "is": "the nearest metal to an H on metal", "neighbours": "O at 1.87, 2.02 and 2.31 Å; H at 1.60 Å; nearest metal Zn at 2.88 Å", "from_the_defect_Å": 1.6, "in_the_perfect_film": "O at 1.86, 1.86, 2.05 and 2.32 Å; nearest metal Zn at 2.84 Å", "moved_from_there_Å": 0.06, "in_the_perfect_film_in_r²SCAN": {"C_Q_MHz": 42.4, "η": 0.98}, "C_Q_MHz": {"r²SCAN": 38.4, "LAK": 39.2, "HSE06": 39.0}, "η": {"r²SCAN": 0.71, "LAK": 0.7, "HSE06": 0.73}}], "other_atoms_within_4_Å": {"columns": "the atom (and its neighbours), its distance from the defect in Å, C_Q in MHz in the perfect film in r²SCAN, the same here in r²SCAN, LAK and HSE06, and η here in r²SCAN", "rows": ["In 17 (5 O and 1 H, was 6 O) 2.05 -159 -228 -228 -241 0.46", "In 21 (5 O, was 6 O) 2.32 -164 -205 -205 -217 0.31", "In 35 (5 O, was 6 O) 2.50 102 182 179 190 0.61", "O 98 (In4) 2.54 -1.89 2.60 2.47 2.70 0.88", "O 102 (InGa2Zn) 2.63 2.99 2.75 2.59 2.89 0.50", "O 109 (In2Zn, was In2Zn2) 2.80 -2.31 4.99 4.63 5.24 0.85", "O 160 (In3) 2.81 4.93 4.86 4.46 5.14 0.34", "O 138 (In3) 2.97 4.23 4.18 3.78 4.51 0.73", "O 74 (In2Zn2) 3.03 2.43 -2.28 -2.16 -2.35 0.95", "O 136 (In2Zn2) 3.21 3.41 3.65 3.33 3.90 0.50", "O 100 (In2Zn2) 3.21 2.45 3.08 2.95 3.22 0.79", "O 124 (In3Zn) 3.24 -2.67 -2.56 -2.39 -2.65 0.57", "In 23 (5 O) 3.46 -330 -327 -327 -347 0.39", "Zn 49 (4 O) 3.71 17.3 18.2 18.6 18.5 0.47", "O 80 (In2GaZn) 3.74 1.77 -1.39 -1.25 -1.49 0.85", "Ga 40 (4 O) 3.78 13.3 14.9 14.9 15.6 0.60", "In 14 (5 O) 3.86 180 186 184 195 0.19", "In 30 (6 O) 3.96 219 188 186 195 0.85", "O 83 (In2GaZn) 3.99 1.86 1.84 1.69 2.00 0.82"]}, "run_times": ["r²SCAN ground state, with core levels and field gradients, in VASP, 2 runs (168 atoms): 585 to 720 s each on 16 vCPUs (AMD EPYC, Intel Xeon).", "LAK ground state, with core levels and field gradients, in VASP (168 atoms): 1,125 s on 16 vCPUs (AMD EPYC).", "HSE06 ground state, with core levels and field gradients, in VASP (168 atoms): 3,631 s on 16 vCPUs (AMD EPYC)."]}